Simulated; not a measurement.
{"step": "CH2* → CH* + H*", "covered_by": "Al(CH3)*, 6 in the cell, or 5.9 a nm²", "face": "IrAl(110)", "about": "Part of a network of reactions for the thermal atomic layer deposition of IrAl on itself. The slab was cut from the crystal at rev-vdW-DF2's lattice (a = 3.006 Å), and is 6.5 Å thick, with its lowest 50% of atoms held and Al and Ir outermost. In rev-vdW-DF2 it had the lowest surface energy, by only 1 to 3%, of 8 endings of 5 low-index faces that aren't polar, each in its smallest cell, at chemical potentials midway between those of the film's equilibria with its two neighbouring solids. In rev-vdW-DF2's tests of this slab with Cl, CO and an adatom, a finer k-mesh than the energies' moved an energy of adsorption by up to 0.04 eV (2.2%), a wider cell (where the site was the same) by 0.02 eV (1.0%), and more held layers by 0.08 eV (4.1%), where the percentages are of those energies' mean size.", "method": "Plane-wave PAW DFT in our DFT code. rev-vdW-DF2 made the structures and vibrations, from starts that learned potentials proposed, and r²SCAN+rVV10, optB88-vdW and RPBE are single points on those structures. optB88-vdW is close kin to rev-vdW-DF2, so their agreement shows little. RPBE has no dispersion, so it binds large fragments too weakly, to the slab and to each other. A star marks what is adsorbed. Energies are electronic, with no zero-point energy unless they say so. PET-MAD ran with D3 dispersion. The slab is Al32Ir32, with its lowest 32 atoms held, in a cell of 1.02 nm² by 25 Å, with a dipole correction. Its k-mesh is 2×2 shifted for structures and 3×3 for energies, which are extrapolated from a Gaussian smearing of 0.2 eV. Each energy had a search for lower electronic states. rev-vdW-DF2's also tested for a magnet, and the other methods have spin only where it found one. In a bond or a structure the slab's atoms are marked (s) and the layer's (l), and z is from the slab's highest atom under the layer alone. Atoms count as bonded within 1.22 times the sum of their covalent radii plus 0.1 Å, and hollows of different stacking aren't told apart. Wavenumbers are with the slab held still, so by the reduced mass the stretch of a bond to one of its atoms is too low, by up to about half where that atom is much the lighter. The layer is held still too, so the stretch of a heavy atom's bond to one of its light atoms can be several times too low. The layer's copies are spectators, and whatever the equation names is added to them. Every structure has that same count, which stay whole on the slab but are arranged anew, and its energy is taken against the layer alone, as its own search arranged it, which needn't be the lowest way. What is added can squeeze the spectators into the rest of a small cell, which can cost more than on a wide face at this coverage. Only a metal atom that is added, bare or in a complex, may bond to spectators, and not if one of its ligands is their like. Any other bond to one counts as another species, and so as another step. Whether such a layer would form, or last at a process's temperature, isn't tested here. Each reactant and product is at its lowest found, in a cell of its own with the whole layer.", "the_layer_alone_in_rev-vdW-DF2": {"copies_by_their_bonds": {"Al to 2 Al and 2 Ir": 6}}, "search": "The learned potential PET-MAD began 18 scans and 40 guesses with the bonds half made, tried tops in 64 further arrangements of the spectators, and refined the lowest. DFT tried 2 of its lowest paths, and a lower one may exist. Moves between sites, of the spectators too, are taken to be faster than the step.", "known_errors": ["Against 15 barriers of small molecules on Ru, Rh, Ir and NiAl, derived from measurements (three are those of functionals that match molecular beams, one of them RPBE), the mean absolute error was 0.41 eV (46% of the mean size) in rev-vdW-DF2, 0.50 (55%) in r²SCAN+rVV10, 0.35 (39%) in optB88-vdW and 0.16 (18%) in RPBE. On average rev-vdW-DF2 put the 7 from the gas 0.56 eV (77%) too low, the 5 splittings on the surface 0.29 eV (31%) too low and the 3 recombinations 0.28 eV (22%) too high. In rev-vdW-DF2, 29 differences between them of over 0.2 eV (0.87 on average) were 58% off, and 86% had the right sign. So rev-vdW-DF2 missed our pass mark (0.2 eV and 25%, with differences under 50% off and 85% right in sign). RPBE met it. Trends between faces are barely tested. No measured case had a halogen, a precursor or a large ligand, or was on Mo or a silicide.", "That check is of clean faces. Among spectators only two values were checked, water's binding among O on Ru and CO's barrier to burning among O on Rh (with 0.44 of a layer, against the measured 0.5), and the mean absolute error was 0.18 eV (20% of the mean size) in rev-vdW-DF2, 0.33 (37%) in r²SCAN+rVV10, 0.18 (21%) in optB88-vdW and 0.27 (30%) in RPBE. These are too few for a pass.", "A lower arrangement may exist. A fragment that is no step's reactant has seldom had such a start.", "Of 161 random states and tops on covered faces, a search twice as long from another seed found one lower by over 0.1 eV for 29 (18%), by 1.12 eV at most, and only a higher one for 25. It found one for 1 of the 2 that had none.", "In 14 random cases with no spin in the narrower cells, VASP's r²SCAN+rVV10 gave the saddles' heights over their two ends within 0.008 eV of this program's on average (1.0% of their mean size), and 0.04 eV at worst."], "outcome": "The top is a saddle that was converged on DFT's forces, with a negative curvature along its mode. DFT relaxations from its two sides gave the structures before and after it. Those could stop at 0.05 eV/Å, so either may be a shelf and no true minimum.", "top_above_the_reactants_eV": {"covered": {"rev-vdW-DF2": 0.75, "r²SCAN+rVV10": 0.68, "optB88-vdW": 0.77, "RPBE": 0.92, "range": "0.24 eV, 31% of their mean size (0.09 eV without RPBE)"}, "clean": {"rev-vdW-DF2": 0.59, "r²SCAN+rVV10": 0.63, "optB88-vdW": 0.59, "RPBE": 0.7}}, "rise_of_the_top_from_the_clean_face_eV": {"rev-vdW-DF2": 1.01, "r²SCAN+rVV10": 0.88, "optB88-vdW": 1.04, "RPBE": 1.21, "range": "0.33 eV, 32% of their mean size (0.16 eV without RPBE)", "signs": "agree"}, "rates": {"about": "By transition-state theory, at kT/h over the highest in free energy of the top and the two sides, with no tunnelling, diffusion or count of equivalent paths. Where two fragments meet, a constant is per site, and is to be multiplied by both coverages. The adsorbate's atoms vibrate harmonically on a rigid slab, with imaginary modes and those under 50 cm⁻¹ raised to that, which understates the entropy of what is loosely bound. They leave out the layer's own vibrations and the entropy of its arrangements. The products apart have no energy here, so no rise to them is counted.", "°C": [200, 300, 400], "forward": {"rev-vdW-DF2_zero_point_change_to_the_top_eV": -0.12, "rev-vdW-DF2_prefactor_over_the_top_at_300_°C_per_s": "8.2e+12", "log10_rate_constant_per_s": {"rev-vdW-DF2": [6.1, 7.4, 8.3], "r²SCAN+rVV10": [6.9, 8.0, 8.8], "optB88-vdW": [5.9, 7.2, 8.1], "RPBE": [4.4, 5.9, 7.0], "range": [2.5, 2.1, 1.8], "range_without_RPBE": [1.0, 0.8, 0.7]}}}, "in_rev-vdW-DF2": {"apart": {"CH2*": "C to 1 Al and 2 Ir", "H*": "H to 1 Ir"}, "along_the_path": {"before": {"eV_against_the_top_on_the_structures_mesh": -0.61, "parting_C1–H3_Å": 1.1, "bonded": "C to 1 Al and 2 Ir"}, "top": {"eV_against_the_top_on_the_structures_mesh": 0.0, "parting_C1–H3_Å": 1.53, "bonded": "C to 1 Al and 2 Ir; H to 1 Ir"}, "after": {"eV_against_the_top_on_the_structures_mesh": -0.4, "parting_C1–H3_Å": 2.42, "bonded": "C to 1 Al and 2 Ir; H to 1 Ir"}}, "at_the_top": {"bonds_to_the_slab_Å": {"C1–Al(s)": [1.93], "C1–Ir(s)": [2.15, 2.23], "H3–Ir(s)": [1.67]}, "own_bonds_Å": {"C1–H2": 1.1}, "bader_charge_e": -0.94, "bader_charges_e": {"C1": -0.94, "H2": 0.02, "H3": -0.02}, "work_function_eV": {"the_layer_alone": 4.0, "with_it": 3.69}, "wavenumbers_cm-1": "751i 333 439 491 561 769 1026 1919 3005", "to_the_nearest_spectators_Å": ["C1–Al(l) 3.10", "C1–Al(l) 3.60", "H3–Al(l) 4.12"], "structure_Å": "C1 0.00 0.00 1.26; H2 0.06 0.06 2.36; H3 0.11 -1.50 1.54; Al(s) -1.18 0.75 -0.07; Ir(s) 1.60 0.60 -0.06; Ir(s) -0.06 -1.76 -0.10; Al(l) 2.46 1.79 1.88; Al(l) -2.93 2.00 1.88; Al(l) 3.98 -2.87 1.89"}}, "run_times": ["a search for a fragment's layers with the learned potential PET-MAD (124 atoms): 3,212 s on 16 vCPUs (AMD EPYC).", "anneals by molecular dynamics, and relaxations with a learned potential, and not DFT (94 atoms): 96 s on one shared H100.", "relaxations with a learned potential, and not DFT (94 atoms): 1 s on one shared H100.", "rev-vdW-DF2 relaxation of a slab in our DFT code, 5 runs (94 atoms): 83 to 532 s each on 16 vCPUs (AMD EPYC, Intel Xeon).", "rev-vdW-DF2 single point on a slab in our DFT code, with a search for lower electronic states, 3 runs (94 to 97 atoms): 33 to 450 s each on 16 vCPUs (AMD EPYC, Intel Xeon).", "a search for a fragment's poses with the learned potential PET-MAD (67 atoms): 75 s on 16 vCPUs (AMD EPYC).", "a search for a step's saddles with the learned potential PET-MAD, 2 runs (67 to 97 atoms): 458 to 1,191 s each on 16 vCPUs (AMD EPYC).", "a search for a fragment's poses among spectators with the learned potential PET-MAD (97 atoms): 663 s on 16 vCPUs (Intel Xeon).", "rev-vdW-DF2 search for a saddle and its ends in our DFT code, with the learned potential PET-MAD choosing the steps (97 atoms): 480 s on 16 vCPUs (AMD EPYC).", "r²SCAN+rVV10 single point on a slab in our DFT code, with a search for lower electronic states, 2 runs (94 to 97 atoms): 138 to 151 s each on 16 vCPUs (AMD EPYC).", "optB88-vdW single point on a slab in our DFT code, with a search for lower electronic states, 2 runs (94 to 97 atoms): 42 to 57 s each on 16 vCPUs (AMD EPYC, Intel Xeon).", "RPBE single point on a slab in our DFT code, with a search for lower electronic states, 2 runs (94 to 97 atoms): 42 to 69 s each on 16 vCPUs (AMD EPYC, Intel Xeon).", "rev-vdW-DF2 force constants of an adsorbate by finite differences in our DFT code (97 atoms): 290 s on 16 vCPUs (Intel Xeon)."]}